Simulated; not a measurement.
{"formula": "CrTiTe4", "space_group": "C2/m", "property": "magnetic ground state among collinear orders", "method": {"name": "r²SCAN+rVV10", "program": "dft", "known_error": "On metals of V to Ni other than oxides and halides in our tests, it told rightly whether a magnet has a net moment or is an antiferromagnet in 82 of 96, made strong magnets' net moments 14% too large on average, and gave moments to 13 of 22 that have no magnetic order. Its competing phases and elements may have used any of our builds. Put on one zero, their energies agreed within 0.13 meV per atom in nine of ten, but about one magnetic run in fifty ended in another state."}, "notes": ["The moments are spins alone, and a site's is that within a sphere whose radius is about 0.4 of its atom's shortest bond.", "A label such as Te1 counts that element's sites, in the structure's order.", "The values with spin–orbit coupling rest on a further run, with no atom moved and the spins started along c. All the others leave it out.", "The polarisation is averaged over about 0.1 eV.", "Moments that are too large can reverse the polarisation's sign, as they do in iron.", "In our tests, without rVV10, r²SCAN made most magnetic metals' net moments too large, a few by over half. A weak moment can be several times too large, and even a large one may not be real."], "caution": "Some of these results are doubtful; see the notes after them.", "values": {"magnetic_order": "ferromagnetic", "kind_of_order_is_decided_in_this_method": false, "net_moment_μB_per_formula_unit": 2.65, "magnetisation_T": 0.19, "site_moments_μB": {"Cr": 2.96, "Ti": 0.04, "Te1": -0.08, "Te2": -0.1}, "spin_polarisation_at_fermi_level_percent": 34, "with_spin_orbit": {"sizes_of_spin_moments_μB": {"Cr": 2.98}, "net_spin_moment_μB_per_formula_unit": 2.71}, "without_it_on_the_same_k_points": {"sizes_of_spin_moments_μB": {"Cr": 2.97}, "net_spin_moment_μB_per_formula_unit": 2.63}, "list_of_orders": [{"order": "parallel spins", "energy_meV_per_magnetic_atom": 0}, {"order": "spins opposed in none of the Cr–Cr pairs at 3.82 Å, all at 6.49 Å and all at 7.46 Å", "energy_meV_per_magnetic_atom": 2.1}, {"order": "spins opposed in none of the Cr–Cr pairs at 3.82 Å, none at 6.49 Å and all at 7.46 Å", "energy_meV_per_magnetic_atom": 2.8}, {"order": "spins opposed in none of the Cr–Cr pairs at 3.82 Å, all at 6.49 Å and none at 7.46 Å", "energy_meV_per_magnetic_atom": 5.9}, {"order": "spins opposed in all of the Cr–Cr pairs at 3.82 Å, none at 6.49 Å and half at 7.46 Å", "energy_meV_per_magnetic_atom": 23}]}, "structure": {"cell": {"a": 14.469, "b": 3.809, "c": 6.501, "beta": 116.09}, "sites": [["Cr", "2a", 0, 0, 0], ["Ti", "2d", 0, 0.5, 0.5], ["Te", "4i", 0.1283, 0, 0.457], ["Te", "4i", 0.3741, 0, 0.0374]], "relaxed_in": "r²SCAN+rVV10", "starting_structure": "a calculated one from the Alexandria database"}, "ground_state": {"method": "r²SCAN+rVV10", "program": "dft", "energy_above_hull_meV_per_atom": 14}, "notes_on_the_results": {"notes": ["By their coarse meshes of k-points, the list's energies can be several meV off.", "The magnetic order is undecided, since the lowest states are too close to rank with confidence. One of them has opposed spins and no net moment, and the values are for another.", "This is the lowest state found from eight collinear starts. The list's distances and energies, per Cr, are from rougher runs with fewer k-points, on the structure relaxed from parallel spins. With the two compared states relaxed and with the full k-points, the best other state lies 1.0 meV per Cr higher. The list leaves out further states, from +22 up."]}}